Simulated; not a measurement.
{"formula": "Ti2GeC", "space_group": "R-3m", "property": "relaxed structure and formation energy", "method": {"name": "r²SCAN", "program": "dft", "known_error": "On alloys and other crystals with few anions or none in our tests, it missed measured formation enthalpies by 0.05 eV per atom and volumes by 1.5% on average. Its competing phases and elements may have used any of our builds. Put on one zero, their energies agreed within 0.13 meV per atom in nine of ten, but about one magnetic run in fifty ended in another state."}, "notes": ["A learned potential took the relaxation's first steps, and DFT finished it. No distortion of lower symmetry was looked for, except any that an order of spins or orbitals brings, so the crystal may be unstable against one.", "The hull is built from a list of measured and predicted phases of these elements, in the same method. Most of those were relaxed by a learned potential and then loosely by DFT, which in a few left the potential's cell as it was.", "In our tests the cohesive energies of 22 transition metals missed by 0.4 eV per atom on average, and a compound carries its elements' errors in proportion.", "The states at the Fermi level are averaged over about 0.1 eV.", "The formation energy is relative to ω-Ti (lower in r²SCAN than its usual form), diamond Ge and graphite."], "structure": {"cell": {"a": 3.092, "c": 19.466}, "sites": [["Ti", "6c", 0, 0, 0.2255], ["Ge", "3a", 0, 0, 0], ["C", "3b", 0, 0, 0.5]], "relaxed_in": "r²SCAN", "before_relaxation": {"source": "a calculated one from the Alexandria database", "space_group": "R-3m", "cell": {"a": 3.099, "c": 19.641}, "sites": [["Ti", "6c", 0, 0, 0.2252], ["Ge", "3a", 0, 0, 0], ["C", "3b", 0, 0, 0.5]]}}, "values": {"formation_energy_eV_per_atom": -0.814, "energy_above_hull_meV_per_atom": 74, "cohesive_energy_eV_per_atom": 6.03, "band_gap_eV": 0.0, "states_at_fermi_level_per_eV_per_atom": 0.54, "unenhanced_sommerfeld_coefficient_mJ_per_K2_per_mol_of_atoms": 1.28, "density_g_per_cm3": 5.58, "volume_Å3_per_atom": 13.43, "magnetic_order": "none", "dimensions_of_bonding": 3, "is_polar": false, "nearest_neighbours_Å": {"Ti–C": 2.12, "Ti–Ge": 2.76}, "neighbours": {"Ti": "3 C at 2.12 Å, 3 Ge at 2.76 Å and 9 Ti (3 at 2.90 and 6 at 3.09 Å)", "Ge": "6 Ti at 2.76 Å and 6 Ge at 3.09 Å [cuboctahedron]", "C": "6 Ti at 2.12 Å [CTi₆ octahedron, angles 86 to 94°]"}, "lowest_mixture_of_other_formulas": [{"formula": "Ti5Ge2C3", "space_group": "R-3m", "share_of_atoms": 0.75, "formation_energy_eV_per_atom": -0.928, "structure_is_from": "our own calculations"}, {"formula": "Ti5Ge3C", "space_group": "P6_3/mcm", "share_of_atoms": 0.225, "formation_energy_eV_per_atom": -0.842, "structure_is_by_analogy": true}, {"formula": "Ge", "share_of_atoms": 0.025}], "energy_above_that_mixture_meV_per_atom": 72}, "measured": ["Measured on Ti2GeC (MAX phase, P63/mmc): Sommerfeld coefficient 1.2 mJ/(K²·mol of atoms) (low-temperature heat capacity).", "Measured on Ti2GeC (MAX phase): band gap 0 eV (metallic, no gap).", "Measured on Ti2GeC (P63/mmc): band gap 0 eV (a metal, no gap).", "Measured on Ti2GeC (P63/mmc): density 5.68 g/cm³ (theoretical density from lattice parameters)."], "notes_on_the_results": {"notes": ["Through its 3 C, Ti shares edges with 3 Ti, and corners with 9 Ti (Ti–C–Ti 94 to 180°). That count leaves out Ge.", "The crystal lies 74 meV per atom above another structure of this formula, one from the Materials Project in space group P6_3/mmc. That structure has a formation energy of −0.888 eV per atom and 13.3 Å³ per atom, and is listed with 8 atoms in its primitive cell. On its own mesh of k-points, that structure's gap is zero in r²SCAN. The Materials Project or the COD lists a sample in that space group.", "No lower state came from starting with parallel spins."]}, "run_times": {"relaxation_and_ground_state": ["The learned potential PET-MAD, first guess at the structure, which DFT may not use (4 atoms): 11 s on 4 vCPUs (Intel Xeon).", "r²SCAN single point, 4 runs (4 atoms): from 5 s (722 k-points, light settings) to 8 s (722 k-points, spin-polarised, light settings) on 4 vCPUs, summing to 25 s.", "r²SCAN relaxation (4 atoms, 722 k-points, 5 steps): 5 s on 4 vCPUs (AMD EPYC).", "r²SCAN relaxation (4 atoms, 4,624 k-points, 6 steps): 13 s on 16 vCPUs (Intel Xeon).", "r²SCAN single point with band energies (4 atoms, 1,024 k-points, bands at 438 k-points): 7 s on 4 vCPUs (AMD EPYC).", "Together these used 6.7 vCPU-minutes."]}}